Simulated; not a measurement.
{"formula": "Mg3Ag4Zn4", "space_group": "I4/mmm", "property": "orbital make-up of the electronic states", "method": {"name": "r²SCAN, with Löwdin's projections of the states", "program": "our DFT code", "known_error": "In our tests on 61 crystals, our DFT code and VASP agreed within 0.05 eV on a centre and 1 point on a share nine times in ten, but another choice of orbitals often changes a share by 10 to 60% of itself, and typically moves a centre by 0.1 eV, or by 0.3 for an early metal's d and 0.7 for a metal's p."}, "notes": ["Our DFT code projects the states on free atoms' orbitals, made orthogonal by Löwdin's method, and our own script averages over energy, so counts and shares are approximate.", "A shell's centre is the mean energy of the middle 80% of its filled states, over all its element's atoms, and its marks are the means around their 10% and 90% points. Its count includes its share of the bonds, so a formally empty shell has one too.", "In our tests against measurement (in arXiv:1505.05245 and arXiv:2007.11150), r²SCAN put the d states of Zn and Cd 1.6 to 3.2 eV too high.", "Energies are from the Fermi level, and states are counted down to −12 eV, or −17 for Zn 3d. A shell may have gaps between its marks, so its centre is a mean and needn't be a level. Weight in a distant band can pull a mark far out, and the centre too.", "Densities of states are of both spins, and are converged to about 5%, except beside narrow peaks and in dips. Those at the Fermi level are averaged over about 0.1 eV, so beside a steep edge they take in its tail."], "caution": "Some of these results are doubtful; see the notes after them.", "values": {"filled_shells": {"Ag 4d": {"electrons_per_atom": 9.9, "centre_eV": -5.5, "lower_mark_eV": -6.5, "upper_mark_eV": -4.7}, "Zn 3d": {"electrons_per_atom": 10.0, "centre_eV": -7.82, "lower_mark_eV": -8.2, "upper_mark_eV": -7.2}}, "states_at_the_fermi_level_per_eV_per_atom": 0.24, "mean_states_per_eV_per_atom_in_ranges_from_the_fermi_level": {"−1.5 to 0 eV": 0.27, "−0.3 to 0 eV": 0.25, "0 to 0.3 eV": 0.25, "0 to 1.5 eV": 0.23}, "shares_at_the_fermi_level_percent": {"Ag 4d": 4, "Zn 3d": 1, "the rest": 95}, "states_at_the_fermi_level_per_eV_per_atom_of_its_element": {"Ag 4d": 0.027, "Zn 3d": 0.004}}, "structure": {"cell": {"a": 3.263, "c": 34.157}, "sites": [["Mg", "2a", 0, 0, 0], ["Mg", "4e", 0, 0, 0.3618], ["Ag", "4e", 0, 0, 0.1868], ["Ag", "4e", 0, 0, 0.4505], ["Zn", "4e", 0, 0, 0.0904], ["Zn", "4e", 0, 0, 0.2705]], "relaxed_in": "r²SCAN", "starting_structure": "a calculated one from the Alexandria database"}, "ground_state": {"method": "r²SCAN", "program": "our DFT code", "energy_above_hull_meV_per_atom": 42, "magnetic_order": "none"}, "notes_on_the_results": {"notes": ["Within 1.5 eV of the Fermi level the density of states, per eV and atom and averaged over about 0.1 eV, is highest (0.31) at −1.45 eV. Within 1.5 eV of the Fermi level it is lowest (0.17) at +1.05 eV.", "The rest of the states lies in shells that aren't named, such as most elements' outer s, or in no orbital, as between the atoms. At the Fermi level it is so large that the named shells are a poor description. Most metals' empty p shells aren't projected on, so their neighbours' counts and shares take in part of that weight.", "The remaining notes are on the crystal's structure and ground state.", "The crystal's relaxation began in space group Immm with 11 atoms in the primitive cell, and ended within 0.03 Å of the higher symmetry of space group I4/mmm."]}, "run_times": {"this_property": ["Our DFT code, r²SCAN single point with density of states (11 atoms, 11×11×11 k-mesh, 20×20×20 k-mesh for the density of states): 82 s on 16 vCPUs (AMD EPYC)."]}}